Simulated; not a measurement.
{"formula": "Ba2Ni2Ge2N", "space_group": "C2/m", "property": "electric field gradients and quadrupole couplings", "method": {"name": "r²SCAN", "program": "our DFT code", "known_error": "In our tests on 74 crystals, 83 quadrupole couplings of various elements lay typically 10% from the measured ones, and within 25% four times in five, though small ones can be far off."}, "notes": ["The gradients are for atoms at rest. Vzz is the tensor's principal value of largest size. A coupling is the size of eQVzz/h, for the isotope's tabulated quadrupole moment Q (Stone, IAEA, INDC(NDS)-0833, 2021).", "The gradient at Ni is less sure than the known error says. In our repeats of gradients over 0.3 × 10²¹ V/m² that passed our other checks, our DFT code's and VASP's sizes differed by over a quarter at 17 of 48 sites of Ni and 12 of 44 of Ir, against 4% of all others."], "caution": "Some of these results are doubtful; see the notes after them.", "structure": {"cell": {"a": 12.393, "b": 4.078, "c": 7.48, "beta": 126.9}, "sites": [["Ba", "4i", 0.4443, 0, 0.2005], ["Ni", "4i", 0.1656, 0, 0.2448], ["Ge", "4i", 0.2124, 0, 0.6044], ["N", "2a", 0, 0, 0]], "relaxed_in": "r²SCAN", "starting_structure": "a calculated one from the Alexandria database"}, "values": {"sites": {"Ba": {"Vzz_1e21_V_per_m2": 8.04, "asymmetry": 0.49, "isotope": "137Ba", "quadrupole_coupling_size_MHz": 45.9, "highest_NQR_line_MHz": 23.9}, "Ni": {"Vzz_1e21_V_per_m2": -2.26, "asymmetry": 0.46, "isotope": "61Ni", "quadrupole_coupling_size_MHz": 8.84, "highest_NQR_line_MHz": 4.57}, "Ge": {"Vzz_1e21_V_per_m2": 5.1, "asymmetry": 0.09, "isotope": "73Ge", "quadrupole_coupling_size_MHz": 24.1, "highest_NQR_line_MHz": 4.02}, "N": {"Vzz_1e21_V_per_m2": -0.91, "asymmetry": 0.79, "Vzz_axis": "at 33° to its shortest bond (to Ni)", "isotope": "14N", "quadrupole_coupling_size_MHz": 0.448, "highest_NQR_line_MHz": 0.424}}}, "ground_state": {"method": "r²SCAN", "program": "our DFT code", "energy_above_hull_meV_per_atom": 30, "magnetic_order": "none"}, "notes_on_the_results": {"notes": ["By Löwdin's projections, N's p orbital along the axis of Vzz holds 1.41 electrons, and the two across it 1.38 each on average. These counts move charge from anions to cations, so they compare only between sites with like neighbours, and to about 0.03 electron. In our tests an imbalance of under 0.2 electron followed the gradient poorly.", "At Ba, Ni and Ge, a coarser mesh of k-points may change the gradient by up to a quarter, or by 0.04 × 10²¹ V/m² where it is small."]}, "run_times": {"this_property": ["Our DFT code, r²SCAN single point with electric field gradients, 2 runs (7 atoms): 21 s (1,536 k-points) and 27 s (2,800 k-points) on 16 vCPUs (AMD EPYC).", "Our DFT code, r²SCAN single point (7 atoms, 576 k-points): 41 s on 4 vCPUs (AMD EPYC).", "Together these used 16 vCPU-minutes."]}}